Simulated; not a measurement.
{"material": "amorphous Sn₆₇In₂₄Zn₉ oxide", "nominal_atomic_percent": {"In": 8.6, "O": 64.16, "Sn": 24.01, "Zn": 3.23}, "how_its_cells_were_made": "The learned potential PET-MAD-S 1.6 cooled 6 melts of about 100 atoms (starting temperature 3400 to 3900 K) at 75 to 86 K/ps, with its pressure corrected to DFT's, to 45% of their starting temperature, and then to 300 K in a few ps. VASP, in r²SCAN+rVV10 without spin, then relaxed each glass's atoms and volume at 0 K. Springs kept the hot anions from pairing. So fast a quench leaves more disorder than a real glass has, and the composition may really crystallise or unmix.", "cells": 6, "density": {"method": "The volume that VASP's r²SCAN+rVV10 gave after the learned potential's quench.", "known_error": "It was 4% from the measured density (root mean square) in 45 oxide glasses and dense films.", "g_per_cm3": 6.62}, "thermal_conductivity": {"method": "Calculated by the harmonic theory of Allen and Feldman, in r²SCAN+rVV10 without spin, by our plane-wave PAW DFT code. That relaxed each cell's atoms again at its volume, to 0.003 eV/Å, and found its force constants by perturbation theory, at 500 eV and Γ. They were interpolated to 4×4×4 wavevectors, with the long-ranged forces of the Born charges. A mode's diffusivity sums its couplings to the others by the heat flux, and we gave that sum's delta function a Gaussian's standard deviation of 1 to 1.1 meV, which is four spacings of the lower half of the modes. The modes have Bose–Einstein statistics, and the structure is frozen at every temperature. Anharmonicity, the long free paths of sound waves, any electrons' heat and a film's interfaces are left out.", "known_error": "It usually reads low, and it failed its check on films. For about 55 bulk oxide glasses at room temperature, it gave a median 0.8 of the measured value, and 0.65 to 1.1 for eight in ten. About a quarter of those were measured as diffusivities, which we multiplied by our own heat capacities. For 19 oxide and nitride films the median was 0.8 too, but that range was 0.5 to 1.6, and it predicted the changes between one laboratory's films no better than assuming none. In–Zn and In–Ga–Zn oxides read 0.45 to 0.75, and no oxide of Hf or Zr could be checked. Other temperatures are nearly unchecked, and the cold values can be much lower still, as Si₃N₄'s was at 100 K.", "numerical_tests": "In tests on three to fourteen oxide cells each, other k-points, a higher cutoff or HSE06 moved the value at 300 K by under 2%. Twice the atoms moved Al₂O₃'s by 2%, and SiO₂'s by −1 ± 8%. VASP's force constants, with our own sum, agreed within 3% in two cells.", "at_300_k_w_per_m_k": 0.796, "its_standard_error_over_the_cells": 0.02, "by_cell_at_300_k_w_per_m_k": {"1": 0.844, "2": 0.791, "3": 0.793, "4": 0.717, "5": 0.797, "6": 0.836}, "thermal_diffusivity_at_300_k_mm2_per_s": 0.32, "by_temperature_w_per_m_k": {"100 K": 0.434, "150 K": 0.577, "200 K": 0.677, "250 K": 0.747, "300 K": 0.796, "400 K": 0.856, "500 K": 0.889, "600 K": 0.909}}, "minimum_thermal_conductivity": {"method": "Cahill and Pohl's formula, for comparison, with the speeds of sound from Voigt's averages of VASP's r²SCAN+rVV10 elastic constants. For those a learned potential proposed how the ions follow a strain.", "known_error": "For about 75 oxides and nitrides, the value at 300 K was a median 1.0 times the measured one, and 0.7 to 1.6 for eight in ten. Such cells' Young's moduli average about a fifth under the measured ones, so the speeds are probably a tenth low.", "longitudinal_and_transverse_speeds_km_per_s": [5.2, 2.65], "at_300_k_w_per_m_k": 0.95, "at_high_temperature_w_per_m_k": 1.1}, "thermodynamics": {"method": "Our harmonic sums over the same r²SCAN+rVV10 modes of our DFT code, at constant volume.", "known_error": "They weren't checked against measurements. They leave out anharmonicity, expansion, the glass transition and the configurational entropy.", "heat_capacity_j_per_g_k": {"100 K": 0.16, "150 K": 0.237, "200 K": 0.298, "250 K": 0.343, "300 K": 0.375, "400 K": 0.417, "500 K": 0.441, "600 K": 0.455}, "vibrational_entropy_at_300_k_j_per_k_and_mole_of_atoms": 20.4, "zero_point_energy_mev_per_atom": 66.4}, "vibrations": {"method": "Our sums over the same harmonic r²SCAN+rVV10 modes and Allen–Feldman diffusivities of our DFT code, with the cells pooled. A participation ratio is 1 where all atoms share a mode's energy equally.", "known_error": "They weren't checked against measurements. In four cells of various glasses, VASP's wavenumbers agreed within about 5 cm⁻¹ (root mean square). So small a cell describes the lowest band poorly, and overstates a localised mode's participation ratio.", "columns": ["per cent of the modes", "their mean diffusivity in mm²/s", "per cent of the conductivity at 300 K", "their mean participation ratio at Γ", "per cent of the infrared intensity at Γ, by the Born charges of every cell"], "by_wavenumber_per_cm": {"0 to 50": [1.7, 0.844, 5.7, 0.16, 0.3], "50 to 100": [7.7, 0.49, 15.3, 0.25, 1.1], "100 to 150": [10.5, 0.435, 18.1, 0.31, 2.1], "150 to 200": [9.7, 0.399, 14.9, 0.37, 4.4], "200 to 250": [9.3, 0.313, 10.9, 0.39, 7.0], "250 to 300": [8.2, 0.246, 7.2, 0.38, 8.2], "300 to 350": [6.1, 0.206, 4.2, 0.31, 8.6], "350 to 400": [5.5, 0.2, 3.4, 0.24, 9.8], "400 to 450": [6.0, 0.221, 3.9, 0.24, 12.2], "450 to 500": [6.5, 0.241, 4.2, 0.27, 13.0], "500 to 550": [6.5, 0.254, 4.1, 0.26, 11.5], "550 to 600": [5.8, 0.251, 3.3, 0.26, 8.3], "600 to 650": [5.4, 0.22, 2.4, 0.21, 4.8], "650 to 700": [4.6, 0.168, 1.4, 0.16, 4.3], "700 to 750": [4.0, 0.112, 0.7, 0.12, 2.6], "750 to 800": [1.9, 0.052, 0.1, 0.06, 1.4], "800 to 850": [0.6, 0.011, 0.0, 0.02, 0.5]}}, "dielectric_response": {"method": "Perturbation theory in r²SCAN+rVV10 by our DFT code, on a shifted 2×2×2 mesh, with the ions' part from the harmonic modes at Γ. One soft mode can dominate that part in a cell, so these are medians over every cell.", "known_error": "These weren't themselves checked against measurements. In 356 oxide cells both constants were a median 2% above those of a method in VASP, whose static constant erred by about 25% against measured oxides. That one was 1.6 to 1.8 times too high for five of nine films with much La or Zr, and only 0.4 to 0.6 of the four highest measured constants, those of Nb₂O₅, SrTa₂O₆, LaLuO₃ and a bismuth borate.", "electronic_dielectric_constant": 4.36, "static_dielectric_constant": 16.5, "mean_born_charges_e": {"In": 3.38, "O": -2.1, "Sn": 4.1, "Zn": 2.24}}, "run_times": ["r²SCAN+rVV10 relaxation, perturbation theory with a field and Allen–Feldman sums in our DFT code, 6 runs (97 to 103 atoms): 584 to 746 s each on 16 vCPUs (AMD EPYC)."]}